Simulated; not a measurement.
{"formula": "Ti3Pt7", "space_group": "C2/m", "property": "orbital make-up of the electronic states", "method": {"name": "r²SCAN, with Löwdin's projections of the states", "program": "our DFT code", "known_error": "In our tests on 61 crystals, our DFT code and VASP agreed within 0.05 eV on a centre and 1 point on a share nine times in ten, but another choice of orbitals often changes a share by 10 to 60% of itself, and typically moves a centre by 0.1 eV, or by 0.3 for an early metal's d and 0.7 for a metal's p."}, "notes": ["Our DFT code projects the states on free atoms' orbitals, made orthogonal by Löwdin's method, and our own script averages over energy, so counts and shares are approximate.", "A shell's centre is the mean energy of the middle 80% of its filled states, over all its element's atoms, and its marks are the means around their 10% and 90% points. Its count includes its share of the bonds, so a formally empty shell has one too.", "Energies are from the Fermi level, and states are counted down to −12 eV, or −17 for Ti 3d. A shell may have gaps between its marks, so its centre is a mean and needn't be a level. Weight in a distant band can pull a mark far out, and the centre too.", "Densities of states are of both spins, and are converged to about 5%, except beside narrow peaks and in dips. Those at the Fermi level are averaged over about 0.1 eV, so beside a steep edge they take in its tail.", "The rest of the states lies in shells that aren't named, such as most elements' outer s, or in no orbital, as between the atoms. Most metals' empty p shells aren't projected on, so their neighbours' counts and shares take in part of that weight.", "These states are calculated without spin–orbit coupling, which would split Pt 5d."], "structure": {"cell": {"a": 14.22, "b": 3.942, "c": 5.531, "beta": 102.05}, "sites": [["Ti", "2a", 0, 0, 0], ["Ti", "4i", 0.1952, 0, 0.6257], ["Pt", "2c", 0, 0, 0.5], ["Pt", "4i", 0.2014, 0, 0.1224], ["Pt", "4i", 0.395, 0, 0.6866], ["Pt", "4i", 0.4034, 0, 0.1951]], "relaxed_in": "r²SCAN", "starting_structure": "a calculated one from the Alexandria database"}, "values": {"filled_shells": {"Ti 3d": {"electrons_per_atom": 2.8, "centre_eV": -3.15, "lower_mark_eV": -6.3, "upper_mark_eV": -0.6}, "Pt 5d": {"electrons_per_atom": 8.9, "centre_eV": -4.18, "lower_mark_eV": -6.4, "upper_mark_eV": -1.8}}, "states_at_the_fermi_level_per_eV_per_atom": 0.42, "mean_states_per_eV_per_atom_in_ranges_from_the_fermi_level": {"−1.5 to 0 eV": 0.5, "−0.3 to 0 eV": 0.29, "0 to 0.3 eV": 0.88, "0 to 1.5 eV": 1.3}, "shares_at_the_fermi_level_percent": {"Ti 3d": 60, "Pt 5d": 29, "the rest": 10}, "states_at_the_fermi_level_per_eV_per_atom_of_its_element": {"Ti 3d": 0.84, "Pt 5d": 0.18}}, "ground_state": {"method": "r²SCAN", "program": "our DFT code", "energy_above_hull_meV_per_atom": 16, "magnetic_order": "none"}, "notes_on_the_results": {"notes": ["Within 1.5 eV of the Fermi level the density of states, per eV and atom and averaged over about 0.1 eV, is highest (1.63) at +1.15 eV. Within 1.5 eV of the Fermi level it is lowest (0.28) at −0.20 eV."]}, "run_times": {"this_property": ["Our DFT code, r²SCAN single point with density of states (10 atoms, 567 k-points, 3,468-point k-mesh for the density of states): 63 s on 16 vCPUs (AMD EPYC)."]}}